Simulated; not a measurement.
{"formula": "MnCrN2", "space_group": "P6_3/mmc", "property": "a calculation that gave no result", "of": {"calculation": "magnetocrystalline anisotropy", "settings": {"functional": "r2SCAN", "self-consistent": false}}, "method": {"name": "magnetocrystalline anisotropy, for the crystal as relaxed in r²SCAN", "program": "dft"}, "notes": ["The remaining notes are on the crystal's structure and ground state.", "A non-collinear magnetic order, of which none was calculated, may be lower.", "r²SCAN can give a metal moments that are too large, or that the real one lacks, and can choose the wrong order."], "caution": "The crystal's structure or ground state is in some doubt; see the notes after the results.", "structure": {"cell": {"a": 2.815, "c": 10.374}, "sites": [["Mn", "2a", 0, 0, 0], ["Cr", "2b", 0, 0, 0.25], ["N", "4f", "1/3", "2/3", 0.1315]], "relaxed_in": "r²SCAN", "starting_structure": "a guess, made by putting other elements into another crystal's structure, and relaxing or resizing it with learned potentials"}, "ground_state": {"method": "r²SCAN", "program": "dft", "energy_above_hull_meV_per_atom": 230, "magnetic_order": "antiferromagnetic"}, "notes_on_the_results": {"notes": ["The anisotropy is not settled, since the spins' response to spin–orbit coupling comes out unstable. An unstable response may be the method's fault, or the calculated collinear order may be no minimum.", "The remaining notes are on the crystal's structure and ground state.", "Another structure of this formula, one from the Materials Project in space group Pna2_1, lies 56 meV per atom below the crystal.", "In its magnetic order, a distortion strains the crystal by up to 1.8% and shifts atoms by up to 0.03 Å, which is averaged out in the structure that is given."]}, "run_times": {"this_calculation": ["r²SCAN single point with force-theorem magnetic anisotropy, stopped by an error, 3 runs (16 atoms, 256 k-points, spin-polarised): 40 s to 2.0 min each on 16 vCPUs (Intel Xeon), summing to 3.5 min."]}}